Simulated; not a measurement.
{"formula": "Ba3SrGe2", "space_group": "Ibam", "property": "Seebeck coefficient against doping and temperature", "of": {"carriers": "holes"}, "method": {"name": "Boltzmann equation at a constant relaxation time, on r²SCAN's bands with spin–orbit coupling", "program": "The DFT code and BoltzTraP2 26.3.1", "known_error": "In our tests on six undoped semimetals at 300 K, it had the wrong sign in four, and missed the measured coefficients by 9 to 177 μV/K. In later tests with the DFT code on ScAs and WSi₂, whose bands overlap by over 1 eV, it had the right signs, and missed their small coefficients by up to 7 μV/K. In our tests on 18 doped crystals with gaps under 1 eV in r²SCAN, it missed 76 measured coefficients by 24 μV/K in the median, and nine in ten by under 100. Our checks add no k-points between the lines that a note describes, so a value can occasionally be off by several times what they show, above all where many bands cross near an edge, as in a supercell."}, "notes": ["The undoped values hang on the gap, and the coefficient above all on the assumption that electrons and holes have the same relaxation time.", "Each mass is that of one parabolic band with as many holes and the same conductivity or Seebeck coefficient. Those are of the holes alone, and count the undoped crystal's own among them.", "The values without an axis are for grains of all orientations side by side.", "While one sign of carrier conducts, the coefficient depends on how the relaxation time changes with energy, and not on its length. The second set of values has scattering in proportion to the density of states, which in doped crystals missed measurements by more, nearly always falling short, and sometimes had the wrong sign.", "The highest power factor is sought among the dopings of 10¹⁷ to 10²¹ per cm³ that give the coefficient the carriers' own sign, and leave the Fermi level within 0.5 eV of the gap.", "Doping only moves the Fermi level in the static crystal's bands, which is crude at 10²¹ per cm³. Phonon drag and polarons are left out, and whether the crystal can be so doped or so heated isn't calculated."], "caution": "Some of these results are doubtful; see the notes after them.", "values": {"net_doping_per_cm3": [1e+18, 1e+19, 1e+20, 1e+21], "seebeck_coefficient_microvolt_per_K": {"300 K": [55, 227, 109, 28], "600 K": [-34, 103, 176, 52], "900 K": [-14, 26, 185, 77]}, "seebeck_coefficient_with_scattering_by_density_of_states_microvolt_per_K": {"300 K": [-137, 77, 56, 2], "600 K": [-110, -94, 69, 1], "900 K": [-77, -76, 6, 9]}, "seebeck_coefficient_by_axis_microvolt_per_K": {"a": {"300 K": [37, 228, 111, 30], "600 K": [-40, 96, 179, 54], "900 K": [-12, 28, 187, 77]}, "b": {"300 K": [241, 253, 109, 9], "600 K": [106, 219, 175, 30], "900 K": [null, null, 194, 62]}, "c": {"300 K": [41, 218, 107, 29], "600 K": [-51, 83, 173, 55], "900 K": [-29, 10, 179, 81]}}, "conductivity_over_relaxation_time_1e18_per_ohm_m_s": {"300 K": [0.16, 0.6, 5.2, 36], "600 K": [1.1, 1.1, 4.9, 33], "900 K": [2.6, 2.6, 4.8, 29]}, "conductivity_over_relaxation_time_by_axis_1e18_per_ohm_m_s": {"a": {"300 K": [0.23, 0.83, 7.4, 55], "600 K": [1.6, 1.6, 7.1, 50], "900 K": [3.8, 3.7, 7.0, 43]}, "b": {"300 K": [0.037, 0.22, 2.1, 12], "600 K": [0.24, 0.32, 1.9, 11], "900 K": [0.68, 0.71, 1.8, 9.6]}, "c": {"300 K": [0.2, 0.75, 6.2, 42], "600 K": [1.4, 1.3, 5.8, 39], "900 K": [3.3, 3.2, 5.7, 34]}}, "undoped_seebeck_coefficient_microvolt_per_K": {"300 K": -117, "600 K": -48, "900 K": -18}, "undoped_seebeck_coefficient_with_scattering_by_density_of_states_microvolt_per_K": {"300 K": -175, "600 K": -110, "900 K": -77}, "undoped_seebeck_coefficient_by_axis_microvolt_per_K": {"a": {"300 K": -129, "600 K": -55, "900 K": -16}, "b": {"300 K": 58, "600 K": 88, "900 K": null}, "c": {"300 K": -125, "600 K": -65, "900 K": -33}}, "undoped_conductivity_over_relaxation_time_1e18_per_ohm_m_s": {"300 K": 0.18, "600 K": 1.1, "900 K": 2.6}, "undoped_conductivity_over_relaxation_time_by_axis_1e18_per_ohm_m_s": {"a": {"300 K": 0.27, "600 K": 1.6, "900 K": 3.8}, "b": {"300 K": 0.031, "600 K": 0.24, "900 K": 0.68}, "c": {"300 K": 0.23, "600 K": 1.4, "900 K": 3.3}}, "undoped_carriers_of_each_sign_per_cm3": {"300 K": 6.8e+17, "600 K": 6.4e+18, "900 K": 2.2e+19}, "fermi_level_below_the_valence_band_top_eV": {"300 K": [-0.04, 0.02, 0.12, 0.37], "600 K": [-0.07, -0.04, 0.09, 0.36], "900 K": [-0.09, -0.07, 0.04, 0.32]}, "conductivity_mass_in_electron_masses": {"300 K": [0.44, 0.48, 0.54, 0.78], "600 K": [0.54, 0.54, 0.58, 0.84], "900 K": [0.63, 0.63, 0.66, 0.97]}, "seebeck_mass_in_electron_masses": {"300 K": [0.52, 0.61, 0.86, 0.92], "600 K": [0.79, 0.8, 0.88, 0.87], "900 K": [0.87, 0.88, 0.9, 0.89]}, "highest_power_factor_over_relaxation_time_1e10_W_per_m_K2_s": {"300 K": 6.2, "600 K": 17, "900 K": 25}, "doping_at_that_power_factor_per_cm3": {"300 K": 1e+20, "600 K": 2e+20, "900 K": 3e+20}, "seebeck_coefficient_at_that_power_factor_microvolt_per_K": {"300 K": 105, "600 K": 132, "900 K": 141}, "gap_of_these_bands_eV": 0.08}, "structure": {"cell": {"a": 7.678, "b": 16.413, "c": 7.502}, "sites": [["Ba", "4a", 0, 0, 0.25], ["Ba", "8j", 0.2177, 0.311, 0], ["Sr", "4b", 0.5, 0, 0.25], ["Ge", "8j", 0.2341, 0.6165, 0]], "relaxed_in": "r²SCAN", "starting_structure": "a calculated one from the Alexandria database"}, "ground_state": {"method": "r²SCAN", "program": "dft", "energy_above_hull_meV_per_atom": 54, "magnetic_order": "none"}, "notes_on_the_results": {"notes": ["The undoped crystal's own electrons and holes change the coefficient by 10 μV/K or more up to 10¹⁹ per cm³ at 300 K, up to 10¹⁹ at 600 K and up to 10²⁰ at 900 K, and the second set's often at heavier doping and lower temperature too. Those values, of which some even have their sign reversed, hang on the gap, and on giving electrons and holes the same relaxation time. r²SCAN usually makes a gap too narrow. HSE06 gives these bands a gap of 0.24 eV.", "The bands have a gap of 0.08 eV, against a gap of 0.11 eV without spin–orbit coupling. A narrow gap or an overlap can change much with the method, and these results with it.", "Within 0.3 eV of their top, the valence bands have maxima at Γ (one valley) and at Γ (one valley, 0.08 eV lower).", "The sums count the calculated bands' states within 1.2 eV of the band edges, with BoltzTraP2's limit on the Fermi function's argument (fd._FD_XMAX) set to 60. For the second set, our script finds the mean squared velocity at each energy in bins of 0.005 meV, on up to eight randomly shifted k-meshes.", "BoltzTraP2 interpolated the bands from 253 k-points that symmetry leaves distinct, and misses further points near the edges by about 2 meV. The crystal's lattice planes lie up to 8.2 Å apart, so each k-point near a band edge was put on a line of 12 across the zone, at right angles to those planes. As a check, the sums were repeated with lines of half as many, and with a Fourier series that is smoother from one line to the next, and on a coarser mesh of the interpolated bands, each time with other random shifts. That changes the given tables of Seebeck coefficients and conductivities by 3% or less, with a coefficient's size taken as at least 86 μV/K and at most 500. Any that it changes by over 5%, or doesn't give, is null, as is an axis's coefficient wherever its conductivity is. So is any mass or power factor that rests on one, or itself changes by over 10%, or whose best doping isn't settled.", "The remaining notes are on the crystal's structure and ground state.", "In r²SCAN, a gap as narrow as this crystal's is often half the real one, or less."]}, "run_times": {"this_property": ["r²SCAN+SOC single point with band energies, 4 runs (12 atoms, 48 k-points): from 35 s (bands at 16 k-points) to 73 s (bands at 53 k-points) on 16 vCPUs (Intel Xeon), summing to 3.5 min.", "r²SCAN+SOC single point with band energies (12 atoms, 48 k-points, bands at 147 k-points): 3.2 min on 16 vCPUs (Intel Xeon).", "BoltzTraP2, band interpolation and Boltzmann transport, 4 runs (12 atoms, 15 bands): from 17 s to 52 s (both of those: 253 irreducible k-points) on 4 vCPUs (Intel Xeon), summing to 2.0 min.", "BoltzTraP2, band interpolation and search for valleys (12 atoms, 15 bands, 112 irreducible k-points): 4 s on 4 vCPUs (AMD EPYC).", "Together these used 1.9 vCPU-hours."]}}